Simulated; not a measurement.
{"formula": "HoCuS2", "space_group": "Pnma", "property": "point defect", "of": {"defect": "Zr on Ho's site"}, "method": {"name": "DD-RSH-CAM supercell at one k-point, with the atoms held where r²SCAN left them after a search in PBEsol, and corrected for its size", "program": "VASP 6.6.1, with our DFT code for the band gap and the permittivities, and pydefect 0.10.1 for the correction", "known_error": "Seventeen donors' levels were 0.19 eV from measured ones on average, but the six deeper than 0.1 eV were 0.4 off and the worst 1.7."}, "notes": ["Charges from +1 to −3 were calculated, in a supercell of 64 atoms whose images lie 10.0 Å apart. There, at one mean-value k-point, away from Γ, VASP relaxed 21 defect structures with PBEsol, and then, with r²SCAN, the best at each charge that the defect held. A relaxation stops, often at its first step in the second functional, once it is predicted to gain under 4 meV more in the first or 8 meV in the second, and that gain is counted. One that runs out of steps may have up to 50 meV left. The size correction (after Kumagai and Oba) uses a static permittivity of 13.4 to 16.3 by axis.", "Where Zr has a partly filled d or f shell, its levels are less sure, since its structures and spins come from semilocal functionals, and a hybrid too can misplace such a shell.", "Each charge's spin was chosen at a k-point that splits degenerate levels, and in PBEsol unless another came close there, so a higher one may be the true one. Only the nearest neighbours are listed, so longer bonds may be left out.", "The remaining notes are on the crystal's structure and ground state.", "Ho is calculated as trivalent, with its 4f electrons held in the core, so their moment and levels are left out. Its PAW file is pslibrary's, regenerated with an added f projector that was set by agreement with VASP.", "r²SCAN puts Cu's and Ag's filled d levels too high, so such a compound's gap is typically 0.6 to 1.1 eV too narrow, and can close."], "caution": "Some of these results are doubtful; see the notes after them.", "values": {"host_band_gap_eV": 3.04, "stable_charges": [1, 0, -1], "further_charges_may_be_stable": true, "transition_levels": [{"charges": "+1/0", "above_valence_band_eV": 2.09, "below_conduction_band_eV": 0.95}, {"charges": "0/-1", "above_valence_band_eV": 2.84, "below_conduction_band_eV": 0.19}]}, "structure": {"cell": {"a": 13.345, "b": 3.925, "c": 6.225}, "sites": [["Ho", "4c", 0.1342, 0.25, 0.0009], ["Cu", "4c", 0.4562, 0.25, 0.1225], ["S", "4c", 0.2965, 0.25, 0.258], ["S", "4c", 0.4606, 0.25, 0.7452]], "relaxed_in": "r²SCAN", "starting_structure": "a measured one from the Crystallography Open Database"}, "ground_state": {"method": "r²SCAN", "program": "our DFT code", "energy_above_hull_meV_per_atom": 0, "magnetic_order_without_4f_moments": "none"}, "notes_on_the_results": {"notes": ["VASP then ran DD-RSH-CAM on six of the defect's structures and on the perfect cell, with the atoms held. Those are the states that were stable in r²SCAN or might become so, with any other spin that lay lowest in PBEsol but that neither of the two could hold, and the hybrid hasn't tested any other charge. The valence-band top is the perfect cell's highest level, moved by r²SCAN's step from its k-point to the true top, and the gap of 3.0 eV is DD-RSH-CAM's by our DFT code. The 4f electrons of Ho are held in the core, so any band edge, level or trapping that they would bring is left out. DD-RSH-CAM's share of exact exchange falls from 100% at short range to 14% at long range, which is the inverse of the crystal's electronic permittivity, and is half way between at 0.4 Å. In our tests DD-RSH-CAM gives Cu₂O its measured gap, but makes those of CuCl, CuBr and CuI 0.5 to 0.8 eV too wide.", "As the Fermi level rises through the gap, the defect's charge goes from +1 to 0, then −1. (+1/0) lies 2.09 eV above the valence-band top and 0.95 eV below the conduction-band bottom. (0/−1) lies 2.84 eV above the valence-band top and 0.19 eV below the conduction-band bottom.", "Counting from the valence-band top, the study from r²SCAN's energies, in HSE06's gap of 2.6 eV, has (+1/0) at 1.79 eV. That puts (+1/0) 0.84 eV below HSE06's conduction-band bottom. That study's energy at a charge of 0 isn't plain r²SCAN's, whose self-interaction tends to spread a carrier. The trapped electron's energy is taken from its orbital, as calculated in the same structure without that carrier.", "At a charge of +1, it has 6 S at 2.52 to 2.70 Å, where Ho had 6 S at 2.64 to 2.79 Å. At a charge of 0, with one unpaired electron and 80% of the atoms' spin on one Zr, it has 6 S at 2.58 to 2.75 Å, where Ho had 6 S at 2.64 to 2.79 Å. At a charge of −1, with two unpaired electrons and 67% of the atoms' spin on one Zr, it has 6 S at 2.59 to 2.78 Å and 2 Cu at 3.09 to 3.13 Å, where Ho had 6 S at 2.64 to 2.79 Å and 1 Cu at 3.29 Å.", "With self-interaction taken out, the study in r²SCAN traps an electron 0.84 eV from the conduction-band bottom, at a charge of 0. Methods can differ by half an eV or more on such a carrier, even on one structure.", "No starting structure put a second electron into the first one's distortion, so a state with two may lie lower than any here, which would deepen its level or add one."]}, "run_times": {"this_property": ["Our DFT code, r²SCAN DFPT permittivity and Born charges with their ground state (16 atoms, 48 k-points, 384-point k-mesh for the field's response in a reduced basis): 3.8 min on 16 vCPUs (AMD EPYC).", "Our DFT code, RPA@r²SCAN dielectric matrix at one q-point with its ground state (16 atoms, 4 k-points, 1,360 empty bands, 150 eV screening cutoff): 52 s on 16 vCPUs (AMD EPYC).", "Our DFT code, DD-RSH-CAM single point (16 atoms, 30 k-points): 90 s on 16 vCPUs (AMD EPYC).", "Our DFT code, DD-RSH-CAM's screened stand-in single point with band energies (16 atoms, 30 k-points, bands at 4 k-points): 2.4 min on 16 vCPUs (AMD EPYC).", "Our DFT code, r²SCAN single point (16 atoms, 30 k-points): 13 s on 4 vCPUs (AMD EPYC).", "Our DFT code, HSE06 single point with band energies (16 atoms, 30 k-points, bands at 4 k-points): 3.0 min on 16 vCPUs (AMD EPYC).", "Our DFT code, r²SCAN single point with band energies (16 atoms, 64 k-points, bands at 4 k-points): 20 s on 4 vCPUs (AMD EPYC).", "Our DFT code, r²SCAN DFPT Γ-point phonons, permittivity and Born charges with their ground state (16 atoms, 48 k-points, 384-point k-mesh for the field's response in a reduced basis): 8.2 min on 16 vCPUs (AMD EPYC).", "pydefect, finite-size charge corrections, 33 runs: 2 to 4 s each on 4 vCPUs, summing to 73 s.", "Its runs, timed or not, include those on the perfect crystal, and the semilocal search for the defect's structures."]}}